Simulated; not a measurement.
{"series": "Capture at the levels of Au_Hf in monoclinic HfO₂", "what_changes": "the charge", "about": "These values are gathered from the members' own records, and the series may have further members that aren't given here. A pair of members is compared in the methods that have both. The methods disagree on it if two put it in opposite orders, each by more than any stated margin, and it's otherwise too close to tell if one is within that margin. Signs are counted likewise. A percentage is null where the mean size is within the margin. Agreement between methods doesn't show that they're right.", "quantities": [{"quantity": "the level above the valence band, in eV", "methods_and_checks": ["DFT, in supercells of 120 to 224 sites, with the screened hybrid HSE06, r²SCAN with 1/ε∞ of exact exchange (DD-r²SCAN), the middle-range hybrid HISS and plain r²SCAN. Each has its own band edges and its own curves, along the line between the two charges' minima. A small v is a vacancy. HSE06's levels passed their lab check, missing 55 measured ones, mostly in Si, Ge and GaN, by 0.13 eV on average (10% of the gap), while HISS's and r²SCAN's failed it. HSE06's differences within a host missed by 0.14 eV, nearly their own mean size, its only three in oxides were about 0.4 eV too shallow, and no gate oxide or silicon nitride was checked."], "members": [{"member": "(+2/+1)", "note": "Its own record has further notes.", "HSE06": 0.26, "DD-r²SCAN": 0.74, "HISS": 0.75}, {"member": "(+1/0)", "note": "0 is never the stable charge. Its own record has further notes.", "HSE06": 1.69, "DD-r²SCAN": 2.01, "HISS": 2.12, "r²SCAN": 1.08}, {"member": "(0/-1)", "note": "0 is never the stable charge.", "HSE06": 1.13, "DD-r²SCAN": 1.63, "HISS": 1.69, "r²SCAN": 0.44}, {"member": "(-1/-2)", "HSE06": 3.39, "DD-r²SCAN": 3.73, "HISS": 3.94, "r²SCAN": 2.68}, {"member": "(-2/-3)", "note": "Its own record has further notes. In Au_Hf(-3), Au has left its site.", "HSE06": 3.58, "DD-r²SCAN": 4.08, "HISS": 4.33, "r²SCAN": 2.82}, {"member": "(-3/-4)", "note": "-4 is never the stable charge. Its own record has further notes. In Au_Hf(-3), Au has left its site. In Au_Hf(-4), Au has left its site.", "HSE06": 5.49, "DD-r²SCAN": 5.95, "HISS": 6.28, "r²SCAN": 4.57}, {"member": "(-4/-5)", "note": "-4 is never the stable charge. Its own record has further notes. In Au_Hf(-4), Au has left its site. In Au_Hf(-5), Au has left its site.", "HSE06": 4.23, "DD-r²SCAN": 4.7, "HISS": 4.95, "r²SCAN": 3.39}], "agreement": {"margin": 0.03, "all methods": {"on_each_member's_sign": {"agree": 7, "disagree": 0}, "on_each_pair's_order": {"agree": 21, "disagree": 0}}, "DD-r²SCAN against HSE06": {"on_each_member's_sign": {"agree": 7, "disagree": 0}, "on_each_pair's_order": {"agree": 21, "disagree": 0}, "mean_difference": 0.439, "mean_absolute_difference_as_percent_of_the_mean_size": 15.5, "mean_absolute_difference_in_changes_between_members_as_percent_of_their_mean_size": 3.7}, "HISS against HSE06": {"on_each_member's_sign": {"agree": 7, "disagree": 0}, "on_each_pair's_order": {"agree": 21, "disagree": 0}, "mean_difference": 0.613, "mean_absolute_difference_as_percent_of_the_mean_size": 21.7, "mean_absolute_difference_in_changes_between_members_as_percent_of_their_mean_size": 7.4}, "r²SCAN against HSE06": {"on_each_member's_sign": {"agree": 6, "disagree": 0}, "on_each_pair's_order": {"agree": 15, "disagree": 0}, "mean_difference": -0.755, "mean_absolute_difference_as_percent_of_the_mean_size": 23.2, "mean_absolute_difference_in_changes_between_members_as_percent_of_their_mean_size": 6.9}}}, {"quantity": "the mean of the two charges' relaxation energies, in eV", "methods_and_checks": ["DFT, in supercells of 120 to 224 sites, with the screened hybrid HSE06, r²SCAN with 1/ε∞ of exact exchange (DD-r²SCAN), the middle-range hybrid HISS and plain r²SCAN. Each has its own band edges and its own curves, along the line between the two charges' minima. A small v is a vacancy. These missed their lab check: 20 in HSE06, mostly in GaN, were too large by 0.17 eV on average (53% of their mean), as an offset and not a factor, though changes within a host were good to 28%."], "members": [{"member": "(+2/+1)", "note": "Its own record has further notes. HSE06's and DD-r²SCAN's rest on an extended curve.", "HSE06": 1.07, "DD-r²SCAN": 1.19, "HISS": 1.29}, {"member": "(+1/0)", "note": "0 is never the stable charge. Its own record has further notes.", "HSE06": 1.28, "DD-r²SCAN": 1.33, "HISS": 1.44, "r²SCAN": 1.09}, {"member": "(0/-1)", "note": "0 is never the stable charge. HSE06's and r²SCAN's rest on an extended curve.", "HSE06": 1.35, "DD-r²SCAN": 1.4, "HISS": 1.49, "r²SCAN": 1.1}, {"member": "(-1/-2)", "HSE06": 1.36, "DD-r²SCAN": 1.41, "HISS": 1.53, "r²SCAN": 1.2}, {"member": "(-2/-3)", "note": "Its own record has further notes. In Au_Hf(-3), Au has left its site.", "HSE06": 1.88, "DD-r²SCAN": 1.95, "HISS": 2.04, "r²SCAN": 1.74}, {"member": "(-3/-4)", "note": "-4 is never the stable charge. Its own record has further notes. In Au_Hf(-3), Au has left its site. In Au_Hf(-4), Au has left its site. HSE06's, DD-r²SCAN's, HISS's and r²SCAN's rest on an extended curve.", "HSE06": 1.72, "DD-r²SCAN": 1.71, "HISS": 1.72}, {"member": "(-4/-5)", "note": "-4 is never the stable charge. Its own record has further notes. In Au_Hf(-4), Au has left its site. In Au_Hf(-5), Au has left its site.", "HSE06": 1.31, "DD-r²SCAN": 1.34, "HISS": 1.39, "r²SCAN": 1.23}]}, {"quantity": "the classical barrier to capturing an electron, in eV, where the level is in the gap and the curves give one under 2.5", "methods_and_checks": ["DFT, in supercells of 120 to 224 sites, with the screened hybrid HSE06, r²SCAN with 1/ε∞ of exact exchange (DD-r²SCAN), the middle-range hybrid HISS and plain r²SCAN. Each has its own band edges and its own curves, along the line between the two charges' minima. A small v is a vacancy. These missed their lab check: half of 16 in HSE06 were 0.12 to 2.3 eV where the measured activation energy is under 0.09, so a high one doesn't show that the real capture is slow."], "members": [{"member": "(+2/+1)", "note": "Its own record has further notes. HSE06's is over 2.5."}, {"member": "(+1/0)", "note": "0 is never the stable charge. Its own record has further notes. HSE06's, DD-r²SCAN's, HISS's and r²SCAN's rest on an extended curve."}, {"member": "(0/-1)", "note": "0 is never the stable charge."}, {"member": "(-1/-2)"}, {"member": "(-2/-3)", "note": "Its own record has further notes. In Au_Hf(-3), Au has left its site.", "r²SCAN": 0.03}, {"member": "(-3/-4)", "note": "-4 is never the stable charge. Its own record has further notes. In Au_Hf(-3), Au has left its site. In Au_Hf(-4), Au has left its site. HSE06's rests on an extended curve."}, {"member": "(-4/-5)", "note": "-4 is never the stable charge. Its own record has further notes. In Au_Hf(-4), Au has left its site. In Au_Hf(-5), Au has left its site.", "HSE06": 0.0, "DD-r²SCAN": 0.03, "HISS": 0.0, "r²SCAN": 0.0}]}, {"quantity": "the classical barrier to capturing a hole, in eV, where the level is in the gap and the curves give one under 2.5", "methods_and_checks": ["DFT, in supercells of 120 to 224 sites, with the screened hybrid HSE06, r²SCAN with 1/ε∞ of exact exchange (DD-r²SCAN), the middle-range hybrid HISS and plain r²SCAN. Each has its own band edges and its own curves, along the line between the two charges' minima. A small v is a vacancy. These missed their lab check: half of 16 in HSE06 were 0.12 to 2.3 eV where the measured activation energy is under 0.09, so a high one doesn't show that the real capture is slow."], "members": [{"member": "(+2/+1)", "note": "Its own record has further notes. DD-r²SCAN's rests on an extended curve.", "DD-r²SCAN": 0.04, "HISS": 0.06}, {"member": "(+1/0)", "note": "0 is never the stable charge. Its own record has further notes.", "HSE06": 0.05, "r²SCAN": 0.0}, {"member": "(0/-1)", "note": "0 is never the stable charge. HSE06's, DD-r²SCAN's, HISS's and r²SCAN's rest on an extended curve.", "HSE06": 0.0, "DD-r²SCAN": 0.03, "HISS": 0.01, "r²SCAN": 0.07}, {"member": "(-1/-2)"}, {"member": "(-2/-3)", "note": "Its own record has further notes. In Au_Hf(-3), Au has left its site. HSE06's, DD-r²SCAN's and HISS's rest on an extended curve."}, {"member": "(-3/-4)", "note": "-4 is never the stable charge. Its own record has further notes. In Au_Hf(-3), Au has left its site. In Au_Hf(-4), Au has left its site. HSE06's is over 2.5."}, {"member": "(-4/-5)", "note": "-4 is never the stable charge. Its own record has further notes. In Au_Hf(-4), Au has left its site. In Au_Hf(-5), Au has left its site. HSE06's is over 2.5."}]}]}